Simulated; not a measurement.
{"formula": "CdTe", "space_group": "F-43m", "property": "relaxed structure and ground state", "method": {"name": "BLYP", "program": "dft", "in_general": "The crystal is relaxed with density functional theory in a plane-wave PAW code, using BLYP, a GGA functional, with spin. DFT starts from a learned potential's guess (PET-MAD or PET-OMat) where that lies near the starting structure, and from the starting structure too where the guess goes far. A few collinear magnetic orders are tried wherever a moment survives, and the relaxation keeps the starting symmetry unless such an order lowers it. All this is at 0 K, for perfectly ordered crystals, without zero-point energy, spin–orbit coupling, a Hubbard U or long-range dispersion forces.", "caveats": ["Spin–orbit coupling, which is left out, may narrow or close this gap. In our tests on 257 tellurides, pooled over methods from PBE and r²SCAN to hybrids and G₀W₀, it took 0.2 eV off the gap in the median, and up to 0.6."]}, "values": {"volume_Å3_per_atom": 38.66, "density_g_per_cm3": 5.15, "formation_energy_eV_per_atom": -0.549, "band_gap_eV": 0.28, "least_direct_gap_eV": 0.28, "magnetic_order": "none"}, "structure": {"cell": {"a": 6.763}, "sites": [["Cd", "4a", 0, 0, 0], ["Te", "4c", 0.25, 0.25, 0.25]], "relaxed_in": "BLYP", "starting_structure": "a measured one from the Crystallography Open Database", "before_relaxation": {"space_group": "F-43m", "cell": {"a": 6.48}, "sites": [["Cd", "4a", 0, 0, 0], ["Te", "4c", 0.25, 0.25, 0.25]]}}, "measured": ["Measured at an unlisted temperature: a = 6.480 Å (Wyckoff, Crystal Structures, volume 1, 1963; COD 9008840). The relaxed volume is 13.7% larger."], "notes_on_the_results": {"notes": ["Relaxed CdTe: space group F-43m, 2 atoms in the primitive cell, 38.66 Å³ per atom, 5.15 g/cm³", "Neighbours: Cd has 4 Te at 2.93 Å [CdTe₄ tetrahedron]. Te has 4 Cd at 2.93 Å.", "Formation energy: −0.549 eV per atom, from hcp Cd (space group P6_3/mmc) and trigonal Te (space group P3_121).", "Magnetism: no moments survive from a start with parallel spins.", "Band gap (BLYP): 0.28 eV, direct, at Γ. Spin–orbit coupling, which is left out, may narrow or close this gap. In our tests on 257 tellurides, pooled over methods from PBE and r²SCAN to hybrids and G₀W₀, it took 0.2 eV off the gap in the median, and up to 0.6."]}, "run_times": {"this_calculation": ["BLYP single point, 4 runs (2 atoms): from 1 s (6×6×6 k-mesh, light settings) to 8 s (5×5×5 k-mesh, spin-polarised) on 4 vCPUs (Intel Xeon), summing to 13 s.", "BLYP relaxation, 2 runs (2 atoms): 2 s (8×8×8 k-mesh, 2 steps) and 9 s (7×7×7 k-mesh, 8 steps) on 4 vCPUs (Intel Xeon).", "BLYP single point with band energies, 3 runs (2 atoms, 7×7×7 k-mesh): from 1 s to 2 s (both of those: bands at 2 k-points) on 4 vCPUs (Intel Xeon), summing to 5 s.", "Together these used 1.9 vCPU-minutes."]}}